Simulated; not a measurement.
{"formula": "Ba2LaSnS5", "space_group": "Cmc2_1", "property": "band gap", "method": {"name": "HSE06, without phonons or spin–orbit coupling, but for the values that name the coupling", "program": "dft", "known_error": "In our tests HSE06 closed several narrow gaps, of up to 0.3 eV, and an optical one of 0.75 eV. A zero can also be false where the real crystal has a lower symmetry."}, "notes": ["The calculation keeps the crystal's symmetry, so it could miss a gap that needs orbitals or charges to order, or atoms to pair."], "values": {"band_gap_eV": 0.0, "band_gap_with_spin_orbit_eV": 0.0}, "structure": {"cell": {"a": 4.508, "b": 17.993, "c": 12.454}, "sites": [["Ba", "4a", 0, 0.1125, 0], ["Ba", "4a", 0, 0.128, 0.3709], ["La", "4a", 0, 0.2121, 0.668], ["Sn", "4a", 0, 0.4561, 0.2331], ["S", "4a", 0, 0.0448, 0.6473], ["S", "4a", 0, 0.2898, 0.0215], ["S", "4a", 0, 0.3198, 0.3167], ["S", "4a", 0, 0.365, 0.6831], ["S", "4a", 0, 0.4952, 0.9155]], "relaxed_in": "r²SCAN+rVV10", "starting_structure": "a calculated one from the Alexandria database"}, "ground_state": {"method": "r²SCAN+rVV10", "program": "dft", "energy_above_hull_meV_per_atom": 56, "band_gap_eV": 0.0, "band_gap_with_spin_orbit_eV": 0.0, "magnetic_order": "none"}, "notes_on_the_results": {"notes": ["When HSE06 is made self-consistent with spin–orbit coupling, there is still no gap."]}, "run_times": {"this_property": ["HSE06 single point with band energies (18 atoms, 48 k-points, bands at 3 k-points): 7.2 min on 32 vCPUs (AMD EPYC).", "r²SCAN+SOC single point with band energies (18 atoms, 81 k-points, with a search for the band edges over many further k-points): 65 s on 16 vCPUs (AMD EPYC).", "HSE06+SOC single point with band energies (18 atoms, 48 k-points, bands at 2 k-points): 6.0 h on 16 vCPUs (AMD EPYC).", "r²SCAN single point (18 atoms, 24 k-points): 23 s on 4 vCPUs (AMD EPYC).", "r²SCAN single point (18 atoms, 180 k-points): 25 s on 16 vCPUs (AMD EPYC).", "r²SCAN single point with band energies (18 atoms, 120 k-points, bands at 99 k-points): 43 s on 16 vCPUs (AMD EPYC).", "Together these used 101 vCPU-hours."]}}